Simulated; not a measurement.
{"material": "P4₂/mnm IrO₂(100) on Fm-3m PoO₂(110)", "family": "metals on semiconductors and insulators", "design": {"substrate": "PoO2", "film": "IrO2", "fit": 1}, "method": "One abrupt interface between two stoichiometric slabs in vacuum, at 0 K, with the film strained to the substrate. Indices are on the axes of each space group's standard setting. Each crystal was relaxed beforehand in r²SCAN+rVV10 in VASP. The learned potential PET-MAD ranked its faces and endings, and with D3 chose the arrangement, and but for magnetic metals and some other magnets set the film's thinning and inner displacements and each slab's far face, which DFT holds as they are. r²SCAN+rVV10 in our DFT code (PAW, 480 eV, dipole correction) relaxed up to 6 Å on each side of the interface, and the same atoms of each slab alone, for up to three pairs of endings. The values are those of the pair with the highest work of separation less the cost of its two cuts, which is the potential's less what the bare slabs gain in DFT. Band edges are those of the unstrained bulk crystals in HSE06, plus any spin–orbit shift, lined up by the atoms' potentials in each slab's middle, and followed to the interface along any field there. The spin–orbit shifts of PoO₂ are HSE06's own, on that build. They're how far the whole zone's edges move, against the mean potential, when the coupling is turned on.", "check_against_measurements": {"summary": "The barriers were compared with published measurements on 249 pairs, whatever face was measured and with a pair's two barriers related by its measured gap, and were 0.45 eV off for electrons and 0.53 for holes (root mean square), with the largest misses on wide gaps. Their differences between two substrates under one metal beat predicting none, though for electrons only narrowly without the gaps of over 5 eV, but those between two metals on one substrate didn't: they were 0.44 eV off against 0.38, though 70% of those measured at 0.2 eV or more had the right sign. The works were compared with those of 62 pairs, mostly from liquid drops on ceramics or glass and then raised by 28% (the median by which the solid metals' calculated surface energies exceed their liquids' measured surface tensions), and were 0.76 J/m² too high on average, most of all on nitrides, SiC and diamond, and their differences were worse than predicting none (1.04 against 0.54 J/m²). The dipole is unchecked. Where two metals' barriers were calculated to differ by 0.65 eV or more, the measured difference was typically a third of that, so a ranking of metals is the calculation's, and may not hold in real contacts. The 25 electron barriers that were calculated at 0.6 eV or less, with 1.5 eV or more for holes, were 0.5 eV too low on average. About a fifth of the library was added after this comparison: most of its magnets, ordered alloys and semimetals, every crystal of over 24 atoms, and those with Pr, Nd or a noble gas. Eleven electron barriers with those metals, seven of them Cr's, were then 0.77 eV off, or 0.43 without Cr on BN, which was 2.2 eV too low. Three more were stopped unfinished.", "properties": {"electron barrier": {"bar": "missed, with an error in a change of substrate of 0.63 eV, against a bar of 0.40 and 1.31 for predicting no change", "least_change_taken_as_resolved": "0.65 eV"}, "hole barrier": {"bar": "missed, with an error in a change of substrate of 0.80 eV, against a bar of 0.40 and 1.71 for predicting no change", "least_change_taken_as_resolved": "0.8 eV"}}, "failed": {"a barrier's change between two metals on one substrate": "an error of 0.44 eV, against a bar of 0.40 and 0.38 for predicting no change", "work of separation": "an error in a change of 1.04 J/m², against a bar of 0.45 and 0.54 for predicting no change"}}, "known_limit": "Against measurements of liquid metals on crystals with a gap, this method's works of separation did worse than predicting no change. They are those of ideal, clean faces, and can be many times the measured ones, above all on diamond, SiC and nitrides. Our DFT code often warns that a k-mesh, which is shifted off Γ, lacks the crystal's symmetry. For 107 bulk crystals with that warning, the HSE06 gaps were within 0.1 eV of VASP's. Its effect on the slabs is untested.", "warnings": ["Nothing tests how far the two crystals would react in time, or whether this interface could be grown. Other faces, endings or oxygen contents can give very different values."], "caution": "Some of these results are doubtful; see the notes after them.", "substrate": {"formula": "PoO2", "space_group": "Fm-3m", "lattice_lengths_A": [5.439, 5.439, 5.439], "face": "(110)", "cells_in_the_ending": 1, "outer_planes_before_relaxing": "PoO₂, PoO₂ at 1.9 Å", "on_the_relaxed_bare_face": "each element's outermost atom lies at a depth of 0.0 Å for O and 0.3 Å for Po", "hse06_gap_eV": 1.88, "r2scan_rvv10_gap_without_spin_orbit_coupling_eV": 1.92, "spin_orbit_coupling_included": true, "bare_ionisation_energy_eV": 5.69, "bare_electron_affinity_eV": 3.82}, "film": {"formula": "IrO2", "space_group": "P4_2/mnm", "lattice_lengths_A": [4.47, 4.47, 3.159], "face": "(100)", "cells_in_the_ending": 1, "outer_planes_before_relaxing": "O, Ir at 0.9 Å, O at 1.7 Å, O at 2.2 Å", "on_the_relaxed_bare_face": "each element's outermost atom lies at a depth of 0.0 Å for O and 0.9 Å for Ir", "note": "The lattice lengths are the unstrained crystal's, and the bare levels the strained film's.", "bare_work_function_eV": 6.16}, "fit": "3 cells of IrO₂(100) on 2 of PoO₂(110), with [01-1] along [001], in 41.8 Å² and 114 atoms; the film is strained by −0.6% and −0.7% in the plane and +0.9% along its normal", "values": {"electron_barrier_eV": 0.02, "hole_barrier_eV": 1.86, "work_of_separation_J_per_m2": 1.75, "shortest_distance_across_A": 1.96, "interface_dipole_eV": 2.32}, "standard_errors": {}, "definitions": {"electron_barrier_eV": "The substrate's conduction edge less the Fermi level.", "hole_barrier_eV": "The Fermi level less the substrate's valence edge.", "work_of_separation_J_per_m2": "The energy to part the interface into two relaxed slabs, with the film still strained.", "shortest_distance_across_A": "The shortest distance between an atom of the substrate and one of the film.", "interface_dipole_eV": "How far joining raises the film's levels against the substrate's, from where a common vacuum level puts them."}, "search": ["the learned potential PET-MAD, with D3's dispersion, relaxed 32 placings, and has a work of separation of 1.39 J/m² for this one", "PoO₂ ends, before relaxing and in one cell of its face, in PoO₂, PoO₂ at 1.9 Å", "IrO₂ ends, before relaxing and in one cell of its face, in O, Ir at 0.9 Å, O at 1.7 Å, O at 2.2 Å"], "other_endings": [], "bonding": "shortest distance across 1.96 Å (Ir–O, the film's atom first); contacts within 1.17 times their covalent radii and 0.7 Å of both atoms' shortest: Ir–O 4.8 per nm² at 1.96–2.01 Å, O–Po 4.8 per nm² at 2.23–2.24 Å", "structure": {"cell_A": [[0.0, 5.439, 0.0], [-7.692, 0.0, 0.0], [0.0, 0.0, 46.08]], "symbols": "Po O O Po O O Po O O Po O O Po O O Po O O Po O O Po O O Po O O Po O O Po O O Po O O Po O O Po O O Po O O Po O O Po O O Po O O Po O O Po O O O Ir O O Ir O O Ir O O Ir O O Ir O O Ir O O Ir O O Ir O O Ir O O Ir O O Ir O O Ir O O Ir O O Ir O O Ir O O Ir O O Ir O O Ir O", "substrate_atoms": 60, "positions_from_the_learned_potential_A": [[-2.07, 2.74, 6.91], [-3.75, 4.15, 6.72], [-3.82, 1.48, 6.83], [-3.79, 0.02, 8.4], [-1.93, 1.29, 8.51], [-1.92, 3.96, 8.59], [-1.69, 2.72, 10.78], [-3.9, 4.07, 10.76], [-3.91, 1.35, 10.72], [-3.85, 5.44, 12.58], [-1.92, 1.36, 12.58], [-1.92, 4.08, 12.58], [-1.92, 2.72, 14.51], [-3.85, 4.08, 14.51], [-3.85, 1.36, 14.51], [-3.85, 0.0, 16.43], [-1.92, 1.36, 16.43], [-1.92, 4.08, 16.43], [-1.92, 2.72, 18.35], [-3.85, 4.08, 18.35], [-3.85, 1.36, 18.35], [-3.84, 0.11, 20.17], [-1.91, 1.17, 20.14], [-1.93, 3.81, 20.33], [-2.0, 2.5, 22.03], [-3.44, 3.47, 23.55], [-4.02, 1.93, 21.42], [-3.61, 5.37, 24.17], [-2.12, 0.38, 22.81], [-1.76, 5.3, 25.47], [-5.92, 2.74, 6.91], [-7.6, 4.15, 6.72], [-7.67, 1.48, 6.83], [-7.64, 0.02, 8.4], [-5.78, 1.29, 8.51], [-5.76, 3.96, 8.59], [-5.54, 2.72, 10.78], [-0.06, 4.07, 10.76], [-0.07, 1.35, 10.72], [-7.69, 5.44, 12.58], [-5.77, 1.36, 12.58], [-5.77, 4.08, 12.58], [-5.77, 2.72, 14.51], [-7.69, 4.08, 14.51], [-7.69, 1.36, 14.51], [-7.69, 0.0, 16.43], [-5.77, 1.36, 16.43], [-5.77, 4.08, 16.43], [-5.77, 2.72, 18.35], [-7.69, 4.08, 18.35], [-7.69, 1.36, 18.35], [-7.64, 0.01, 20.22], [-5.78, 0.81, 19.71], [-5.93, 3.77, 20.59], [-5.9, 2.89, 22.43], [-0.12, 3.91, 22.73], [-7.47, 1.53, 21.82], [-7.54, 5.3, 24.28], [-5.58, 5.06, 23.25], [-6.86, 3.64, 25.35], [-3.92, 2.08, 39.36], [-4.89, 3.42, 38.34], [-3.08, 3.27, 37.49], [-5.63, 2.37, 36.92], [-4.86, 0.74, 36.08], [-4.09, 4.55, 35.21], [-4.09, 1.84, 34.67], [-4.87, 3.45, 33.8], [-3.09, 3.24, 32.95], [-5.65, 2.33, 32.41], [-4.87, 0.72, 31.55], [-4.1, 4.54, 30.7], [-4.11, 1.81, 30.12], [-4.87, 3.44, 29.28], [-3.08, 3.27, 28.49], [-5.64, 2.43, 27.81], [-4.9, 0.73, 27.1], [-4.13, 4.47, 26.25], [-6.48, 3.9, 39.36], [-7.46, 5.24, 38.34], [-5.64, 5.08, 37.49], [-0.5, 4.19, 36.92], [-7.43, 2.55, 36.08], [-6.65, 0.93, 35.21], [-6.65, 3.65, 34.67], [-7.43, 5.26, 33.8], [-5.65, 5.06, 32.95], [-0.52, 4.15, 32.41], [-7.43, 2.54, 31.55], [-6.66, 0.92, 30.7], [-6.66, 3.64, 30.14], [-7.44, 5.27, 29.28], [-5.66, 5.05, 28.44], [-0.52, 4.2, 27.86], [-7.45, 2.62, 26.92], [-6.57, 1.03, 26.09], [-1.35, 0.27, 39.36], [-2.33, 1.61, 38.34], [-0.51, 1.46, 37.49], [-3.07, 0.56, 36.92], [-2.3, 4.36, 36.08], [-1.52, 2.74, 35.21], [-1.52, 0.02, 34.67], [-2.3, 1.64, 33.8], [-0.52, 1.43, 32.95], [-3.09, 0.52, 32.41], [-2.3, 4.35, 31.54], [-1.52, 2.73, 30.7], [-1.53, 0.02, 30.12], [-2.3, 1.64, 29.28], [-0.48, 1.47, 28.41], [-3.08, 0.55, 27.87], [-2.33, 4.32, 27.03], [-1.59, 2.71, 26.28]], "relaxed_positions_A": [[-2.07, 2.74, 6.91], [-3.75, 4.15, 6.72], [-3.82, 1.48, 6.83], [-3.79, 0.02, 8.4], [-1.93, 1.29, 8.51], [-1.92, 3.96, 8.59], [-1.69, 2.72, 10.78], [-3.9, 4.07, 10.76], [-3.91, 1.35, 10.72], [-3.85, 5.44, 12.58], [-1.92, 1.36, 12.58], [-1.92, 4.08, 12.58], [-1.92, 2.72, 14.51], [-3.85, 4.08, 14.51], [-3.85, 1.36, 14.51], [-3.85, 0.0, 16.43], [-1.92, 1.36, 16.43], [-1.92, 4.08, 16.43], [-1.92, 2.72, 18.35], [-3.85, 4.08, 18.35], [-3.85, 1.36, 18.35], [-3.84, 0.16, 20.21], [-1.91, 1.14, 20.06], [-1.91, 3.8, 20.32], [-2.02, 2.5, 22.02], [-3.45, 3.4, 23.5], [-4.02, 2.02, 21.27], [-3.63, 5.31, 24.12], [-2.3, 0.33, 22.59], [-1.7, 5.22, 25.28], [-5.92, 2.74, 6.91], [-7.6, 4.15, 6.72], [-7.67, 1.48, 6.83], [-7.64, 0.02, 8.4], [-5.78, 1.29, 8.51], [-5.76, 3.96, 8.59], [-5.54, 2.72, 10.78], [-0.06, 4.07, 10.76], [-0.07, 1.35, 10.72], [-7.69, 5.44, 12.58], [-5.77, 1.36, 12.58], [-5.77, 4.08, 12.58], [-5.77, 2.72, 14.51], [-7.69, 4.08, 14.51], [-7.69, 1.36, 14.51], [-7.69, 0.0, 16.43], [-5.77, 1.36, 16.43], [-5.77, 4.08, 16.43], [-5.77, 2.72, 18.35], [-7.69, 4.08, 18.35], [-7.69, 1.36, 18.35], [-7.65, -0.01, 20.24], [-5.78, 0.8, 19.7], [-5.97, 3.72, 20.52], [-5.91, 2.9, 22.38], [-0.11, 3.94, 22.61], [-7.49, 1.53, 21.78], [-7.51, 5.28, 24.26], [-5.5, 5.06, 23.03], [-6.76, 3.6, 25.16], [-3.82, 2.02, 39.17], [-4.8, 3.36, 38.16], [-2.98, 3.2, 37.31], [-5.54, 2.31, 36.74], [-4.77, 0.67, 35.9], [-3.99, 4.49, 35.03], [-3.99, 1.77, 34.49], [-4.77, 3.38, 33.62], [-2.99, 3.18, 32.77], [-5.56, 2.27, 32.23], [-4.77, 0.66, 31.37], [-3.99, 4.48, 30.53], [-3.99, 1.76, 29.96], [-4.78, 3.37, 29.11], [-2.98, 3.19, 28.33], [-5.54, 2.36, 27.63], [-4.81, 0.67, 26.92], [-4.06, 4.38, 26.1], [-6.39, 3.83, 39.17], [-7.36, 5.17, 38.16], [-5.54, 5.02, 37.31], [-0.41, 4.12, 36.74], [-7.33, 2.48, 35.9], [-6.56, 0.86, 35.03], [-6.56, 3.58, 34.49], [-7.34, 5.19, 33.62], [-5.56, 4.99, 32.77], [-0.43, 4.08, 32.23], [-7.33, 2.48, 31.37], [-6.55, 0.87, 30.51], [-6.56, 3.59, 29.96], [-7.34, 5.22, 29.09], [-5.56, 4.97, 28.26], [-0.42, 4.15, 27.67], [-7.37, 2.57, 26.78], [-6.52, 0.94, 25.94], [-1.26, 0.2, 39.17], [-2.23, 1.54, 38.16], [-0.42, 1.39, 37.31], [-2.97, 0.49, 36.74], [-2.21, 4.3, 35.9], [-1.43, 2.67, 35.03], [-1.43, -0.04, 34.49], [-2.21, 1.57, 33.62], [-0.43, 1.36, 32.77], [-2.99, 0.46, 32.23], [-2.21, 4.28, 31.37], [-1.42, 2.67, 30.52], [-1.42, -0.04, 29.96], [-2.2, 1.57, 29.11], [-0.39, 1.43, 28.26], [-3.0, 0.48, 27.71], [-2.23, 4.26, 26.9], [-1.5, 2.65, 26.1]], "largest_force_eV_per_A": 0.138}, "notes_on_the_results": {"warnings": ["The joined cell has rearranged, moving an atom of O in PoO₂ by 2.1 Å, and another search could end elsewhere.", "In the joined cell, through much of the slab of PoO₂, some distances between neighbours have changed by about 0.9 Å beyond any strain, so it may no longer have the structure that is named.", "PoO₂ relaxed to a volume 10% under that of the measured structure from which it started.", "The comparison with measurements had no search of the whole zone, and took every spin–orbit shift from r²SCAN, so it doesn't test how the edges of PoO₂ are found here."]}, "run_times": ["structure search with the learned potential PET-MAD and D3 (114 atoms): 316 s on 16 vCPUs (Intel Xeon).", "r²SCAN+rVV10 potentials and edges of a bulk crystal in our DFT code (3 atoms): 3 s on 16 vCPUs (AMD EPYC).", "HSE06 band edges of a bulk crystal in our DFT code (3 atoms): 12 s on 16 vCPUs (AMD EPYC).", "r²SCAN+rVV10 relaxation of a slab in our DFT code, 3 runs (60 to 114 atoms): 214 to 4,221 s each on 16 vCPUs (AMD EPYC, Intel Xeon).", "r²SCAN+rVV10 single point of a slab in our DFT code, 2 runs (60 to 114 atoms): 251 to 1,764 s each on 16 vCPUs (AMD EPYC, Intel Xeon).", "r²SCAN+rVV10 relaxation of a slab in our DFT code (54 atoms): 41 s on 16 vCPUs (AMD EPYC).", "r²SCAN+rVV10 single point of a slab in our DFT code (54 atoms): 36 s on 16 vCPUs (AMD EPYC).", "HSE06 band edges of PoO₂, at listed points and over the zone, in our DFT code (3 atoms): 7 s on 16 vCPUs (AMD EPYC).", "HSE06 band edges of PoO₂ over the zone, without and with spin–orbit coupling, each started from r²SCAN, in our DFT code (3 atoms): 23 s on 16 vCPUs (Intel Xeon)."]}